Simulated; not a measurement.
{"film": "amorphous Ta₃N₅", "guest": "Rb", "method": "Plane-wave PAW DFT in our DFT code, at Γ, in fixed periodic cells with one added atom of the guest. Many starts were proposed by a learned potential, and r²SCAN found every structure here, with a cutoff of 330 eV, coarse grids and a held total spin. Energies are single points at those structures, with a free spin and the program's search for lower electronic states, in r²SCAN, r²SCAN+rVV10 and PBEsol at 570 eV, and in HSE06 and DD-PBE0 at 510 eV. (The cutoffs are smooth, and the program's warnings quote their upper ends, 10% higher.) Another method may prefer another site, spin or path than r²SCAN's. DD-PBE0 is PBE0 with 1/ε∞ of exact exchange, here 0.11. A full shell with a wide gap was tested for a magnetic state only in r²SCAN. There is no spin–orbit coupling, and no thermal or zero-point term. A cell's highest filled and lowest empty Kohn–Sham levels are given where they lie at the guest, shifted for its images, which can put them outside the gap.", "cells": "The film is modelled by 5 periodic cells, with no surface, which were chosen from 8 for a low energy and a wide gap. They were quenched from the melt, with springs to keep hot anions from pairing: 3 by the learned potential NEP89, under 1 GPa, at a median of about 40 K/ps and 2 by the learned potential PET-MAD-S 1.6 at a median of about 300 K/ps. The learned potential PET-MAD-S 1.6 then annealed each briefly and kept whichever of 230 or more local disturbances lowered it, and r²SCAN+rVV10 relaxed it to zero stress. This record uses 2 of them.", "check_against_measurements": "We found no measured energy of solution or charge level to check these against. Ten ions' bonds in silica, two silicate glasses and As₂Se₃ were a mean of 3.7% from those in X-ray absorption, and mostly too long, which missed our mark of 3%. The measured ions have compensating charges nearby, which these lack, and six are in a glass of another composition.", "known_errors": "Cells scatter by a median 0.14 eV, and in 10 trials another seed's first search moved the stablest energy by a mean of 0.15 eV (each about 6% of a typical one), and at worst by 0.65 eV. In cells four times as large, 9 energies at charge +1 moved by a mean of 0.02 eV (about 1%), 16 at +2 by 0.10 eV (2%), and 10 at higher charges by 0.25 eV (5%), and at worst by 0.53 eV. About a tenth of charged sites have a potential that is centred away from the guest, and can be further off. VASP's r²SCAN, at the same structures, differed from 21 energies of solution by a mean of 0.04 eV (1.5%). A search twice as hard found a site over 0.1 eV lower for 16 of 81 charges, and ended that much higher for 3. Real films have rarer and deeper sites, and other defects, than a few small cells do, and their density may differ.", "film_alone": {"atoms_in_a_cell": {"N": 70, "Ta": 42}, "density_g_per_cm3": 10.28, "r²SCAN_permittivity_at_Γ_as_a_median_of_three_cells": {"static": 42.15, "optical": 8.98}, "gap_at_Γ_eV": {"r²SCAN": 1.71, "r²SCAN+rVV10": 1.7, "PBEsol": 1.41, "HSE06": 2.33, "DD-PBE0": 2.14}}, "definitions": "An energy of solution is that of moving one atom from its own crystal (bcc Rb, relaxed in each semilocal method on a dense mesh), or from the vacuum, to the lowest site found in a cell. Any electrons go to or from the middle of that method's gap. A real contact sets another Fermi level, and each eV higher adds the charge × 1 eV, so a negative energy needn't mean that the metal dissolves. A charge is the whole cell's, and needn't be the guest's oxidation state. Its images are corrected by Kumagai and Oba's scheme. Charges from 0 to +1 were tried. A learned potential relaxed over 100 starts in a cell, in its voids and its bonds, and at each charge r²SCAN relaxed the lowest few and some others. In cell 1 r²SCAN also started from low sites found there for K. The guest replaces no atom, so a slow reaction with the film could end lower. A charge has values only if r²SCAN leaves no loose electron, hole or spin in the film in at least half of the cells, though the film's own bonds may take up or give a pair of electrons. A level under 0 or over the gap lies in a band. Two of the film's atoms count as bonded up to 0.33 Å over their covalent radii's sum, unless both are Si, Ge, B or P and they share two or more N, O or C neighbours. A bond is listed as broken or made only if their distance also changes by over 0.5 Å, and a metal's contacts with metals, Si or Ge aren't listed.", "stablest_charge_at_mid-gap": {"r²SCAN": "+1", "r²SCAN+rVV10": "+1", "PBEsol": "+1", "HSE06": "+1", "DD-PBE0": "+1"}, "its_mean_energy_of_solution_eV": {"from_its_crystal": {"r²SCAN": -1.55, "r²SCAN+rVV10": -1.94, "PBEsol": -1.77}, "from_the_free_atom": {"r²SCAN": -2.29, "r²SCAN+rVV10": -2.77, "PBEsol": -2.61, "HSE06": -2.2, "DD-PBE0": -2.0}}, "references'_moments_μB": {"the_free_atom": 1.0}, "methods_agree_on": {"the_sign_from_its_crystal": true, "the_sign_from_the_free_atom": true}, "by_charge": {"+1": {"mean_from_its_crystal_eV": {"r²SCAN": -1.55, "r²SCAN+rVV10": -1.94, "PBEsol": -1.77}, "mean_from_the_free_atom_eV": {"r²SCAN": -2.29, "r²SCAN+rVV10": -2.77, "PBEsol": -2.61, "HSE06": -2.2, "DD-PBE0": -2.0}, "r²SCAN_lowest_sites": {"cell 1": {"from_its_crystal_eV": -1.51, "charge_correction_in_that_eV": 0.12, "film's_bonds_changed": "none", "neighbours_Å": "N 2.57, N 2.58, N 2.75, N 2.79, N 2.95, N 3.06, N 3.26", "guest's_Bader_charge_e": 0.79, "cell's_moment_μB": 0, "atoms_within_3.6_Å_of_the_guest_xyz": "N 2.00 0.25 -1.60; N -0.74 -1.94 1.52; N 1.24 2.42 0.43; N -1.97 1.37 -1.43; N -2.51 0.45 1.49; N -2.51 -1.38 -1.08; Ta -3.17 0.30 -0.35; N 2.16 0.24 2.43; Ta 2.43 2.22 -1.14; Ta 0.14 -3.43 0.70; Ta -1.65 -0.95 2.95; Ta 2.83 -1.54 -1.56"}, "cell 2": {"from_its_crystal_eV": -1.59, "charge_correction_in_that_eV": 0.09, "film's_bonds_changed": {"broken": {"Ta–N": 3}, "made": {"Ta–N": 3}}, "neighbours_Å": "N 2.58, N 2.74, N 2.78, N 2.79, N 2.89, N 2.92, N 2.97, N 3.10, N 3.36, N 3.48", "guest's_Bader_charge_e": 0.78, "cell's_moment_μB": 0, "atoms_within_3.6_Å_of_the_guest_xyz": "N 2.01 -1.16 1.12; N 0.84 1.13 2.35; N -1.36 -2.40 -0.33; N -0.52 2.74 -0.07; N -2.88 0.30 0.05; N 0.51 0.97 -2.71; N 0.94 -2.08 -1.91; N 2.67 1.56 0.25; Ta -0.94 2.43 -1.93; Ta -2.74 -1.63 1.02; N -2.06 -0.63 2.58; Ta 0.29 -0.86 -3.30; Ta -0.07 2.79 2.00; Ta 0.49 -3.39 -0.36; N -1.75 -0.85 -2.88; Ta 2.77 0.60 2.05"}}}}, "charges_with_no_value": {"0": "In r²SCAN an electron lies in the film, away from the guest, in most or all of the cells."}, "notes_on_the_results": {"doubts": ["At charge +1 in cell 1, a site that was lower only by the film's own settling was passed over."]}, "run_times": ["the guest's starting places, by geometry alone, 2 runs: 6 to 8 s each on 4 vCPUs (AMD EPYC 9755).", "relaxations with a learned potential, and not DFT, 8 runs (113 atoms): 3 to 23 s each on one shared H100.", "relaxations at each charge, in r²SCAN at the searches' cutoff, in our DFT code, 2 runs (113 atoms): 48 to 72 s each on one H100.", "relaxations at each charge, in r²SCAN at the searches' cutoff, in our DFT code, 3 runs (113 atoms): 2 to 83 s each on 4 vCPUs (AMD EPYC 9755).", "single points in r²SCAN, then r²SCAN+rVV10, then PBEsol, with the search for lower states, in our DFT code, 4 runs (112 to 113 atoms): 168 to 470 s each on 8 vCPUs (AMD EPYC, AMD EPYC 9755).", "single points in HSE06, then DD-PBE0, with the search for lower states, in our DFT code, 2 runs (112 atoms): 21 to 22 s each on one H200.", "relaxations of the film with the guest taken out, in r²SCAN at the searches' cutoff, in our DFT code, 3 runs (112 atoms): 82 to 114 s each on 4 vCPUs (AMD EPYC 9755).", "single points in r²SCAN, with the search for lower states, in our DFT code, 2 runs (112 atoms): 133 to 146 s each on 8 vCPUs (AMD EPYC 9755).", "single points in HSE06, then DD-PBE0, with the search for lower states, in our DFT code, 2 runs (113 atoms): 18 to 24 s each on one H100.", "the free atom in r²SCAN, in our DFT code (1 atoms): 24 s on 8 vCPUs (AMD EPYC).", "the free atom in r²SCAN+rVV10, in our DFT code (1 atoms): 31 s on 8 vCPUs (AMD EPYC).", "the free atom in PBEsol, in our DFT code (1 atoms): 10 s on 8 vCPUs (AMD EPYC).", "the free atom in HSE06, in our DFT code (1 atoms): 27 s on 8 vCPUs (AMD EPYC).", "the free atom in DD-PBE0, in our DFT code (1 atoms): 39 s on 8 vCPUs (AMD EPYC 9755).", "the guest's own crystal, relaxed in r²SCAN, in our DFT code (1 atoms): 12 s on 8 vCPUs (AMD EPYC).", "the guest's own crystal, relaxed in r²SCAN+rVV10, in our DFT code (1 atoms): 15 s on 8 vCPUs (AMD EPYC).", "the guest's own crystal, relaxed in PBEsol, in our DFT code (1 atoms): 9 s on 8 vCPUs (AMD EPYC)."]}